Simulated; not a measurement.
{"series": "Guests put into the same voids of amorphous Ni₅₅W₄₅, in which only the guest changes", "guest": "Re", "host": "amorphous Ni₅₅W₄₅", "what": "One extra Re atom, put in turn into each cell's roomiest void and the roomiest that lies 4.5 Å or more from that, and the lowest way that was found out of the place in which it comes to rest. That can be the site of a host atom, which it has pushed away. These are single hops, often uphill or with neighbours moving too, and not a path across the film.", "method": "Plane-wave PAW DFT in our DFT code, in neutral cells at the host's own lattice, with a Gaussian smearing of 0.1 eV and no vibrational terms. r²SCAN relaxed the atoms to about 0.025 eV/Å, and ran climbing-image elastic bands to 0.06, at the one k-point (¼, ¼, ¼) and without the program's default test that a top has only one unstable direction. Its energies are single points with a search for lower electronic states, on a shifted 2×2×2 mesh, with a smooth cutoff centred on 510 eV, and are extrapolated to no smearing. PBEsol and RPBE have the same structures, scaled to the host's volume in that functional, with no relaxation or search of their own, so a very low barrier can come out negative. They start from r²SCAN's state, or for a foreign guest from V to Ni afresh, with a moment on it.", "search": "The learned potential PET-MAD-S 1.6 let the guest fall, up to six times, to any lower state that it found within 2 Å or behind a barrier under 0.3 eV. It then pulled it in up to 16 directions until it rested in a well 2 Å or more away, and relaxed up to six of those paths. r²SCAN ran up to four of the lowest. From r²SCAN's start, another learned potential then made bands to up to 32 points around the guest, and r²SCAN ran up to three of the lowest. Where r²SCAN met a lower start, both searches proposed again from there, for up to six rounds in all. r²SCAN's lowest band from the last start that moves the guest 1.8 Å or more is given, with any that ends in a well preferred. In 1 of the voids a like guest's result pointed to a much lower path or site, so its path, or its whole structure with this guest in its place, was tried too, with more rounds from any lower start. ", "definitions": "The solution energy is the cell's with the guest, less the host's and that of an atom of the guest's element. Where the host relaxed to a lower state once the guest was taken out, that state is the reference (host_settled_by_eV). The barrier is the path's top over its start, and the top over the element is the sum of those two. Any settling of the glass along the path counts in its top and end. An element's reference is its crystal, relaxed in each functional: hexagonal close-packed Re. A rate is (kT/h) exp(−barrier/kT), with that prefactor assumed, for a guest that is already at the start. It ignores the hop back, and so is no rate of diffusion. Neighbours lie within 0.45 Å of the sum of the two covalent radii. Charges and volumes are Bader's, and are null where the program warned of unstable basins at or beside the guest, and for Be, whose charges proved erratic. Moments are Hirshfeld's, and in a host that is otherwise no magnet a small one on the cell alone may be an artefact. atoms_near lists those within 3.6 Å of the guest, by their x, y and z from it in Å. band is at the one k-point, and gives each image's distance of the guest from its start in Å, and its energy in eV. Of the other bands, an unfinished one was usually stopped as too high, so its top is no saddle, and one to no well ends under 0.05 eV below its top. band's_warnings are the program's own codes. estimated_change_at_a_relaxed_volume_eV comes from the pressures and the bulk modulus, and isn't included in any value.", "lab_check": "This missed its check. In 16 scored cases in glasses of metals alone, the main method's mean barrier was on average 48% from the measured activation energy of diffusion (Hahn et al., 1987; Dörner and Mehrer, 1991; Sharma et al., 1994; Faupel et al., 2003; Rigoni et al., 2024), and too low in all, where our mark was 20%. So these single hops' barriers and rates shouldn't be taken for those of long-range diffusion. Changes between guests in one glass were off by a mean of 0.18 eV, or 65% of their measured size, and 8 of the 8 over 0.3 eV had the right sign. Ag's mean barrier in CuZr was 32% over a doubtful measurement that we had set aside beforehand. No solution energy was checked.", "known_errors": "Sites differ, so in nitrides and carbides a case's mean solution energy has a standard error of about 0.24 eV (34% of its typical size), and its mean barrier one of 0.23 eV (18%). In other hosts those are 0.16 eV (26%) and 0.18 eV (16%). A missed path leaves a barrier too high, and a missed site leaves a solution energy too high and usually its barrier too low. A settling of the glass that no run exposed counts as binding, and leaves a solution energy too low. The later rounds of the search lowered the first round's top by over 0.1 eV in 161 of 791 voids. In 5% of hops the motion across the top is chiefly the host's, so the barrier of the guest's own step may differ. In 15 cases, a search twice as hard from another seed moved 90 solution energies by a mean of 0.24 eV (31% of their mean size): 22 down and 14 up by over 0.1 eV, and at worst by 2.0. It moved 88 barriers by a mean of 0.29 eV (22% of their mean size): 22 down and 24 up by over 0.1 eV, and at worst by 2.5. It moved those 15 cases' mean barriers by a mean of 0.16 eV (12% of their mean size). Going from the one k-point to the mesh moved 1309 barriers of voids and vacancies by a mean of 0.05 eV (5% of their mean size), and a 3×3×3 mesh then moved 16 voids' barriers by a mean of 0.02 eV (1% of their mean size). VASP's r²SCAN, on the same structures, differed from 23 barriers by a mean of 0.005 eV (0.5% of their mean size). The test of a top's order left 13 voids' barriers unchanged, 12 of them in metallic glasses. Three more, in trial cells of nitrides, gave no comparison, as the repeat found a lower start. No larger cell was tried.", "the_host": {"cells": "3 periodic cells with no surface, chosen from four or five for a low energy and no strong Bragg peak, though so small a cell can be partly ordered or demixed. Learned potentials quenched them from the melt (NEP89, under 1 GPa, at about 2 and 30 K/ps; PET-MAD-S 1.6 at about 60 K/ps). The learned PET-MAD-S 1.6 annealed each briefly and kept whichever of 520 or more local disturbances, swaps of unlike atoms among them, lowered it, and r²SCAN relaxed it to about zero stress. Such a glass can still settle further, and a deposited film can be more porous, less pure or crystalline.", "atoms_in_a_cell": {"Ni": 55, "W": 45}, "in_r²SCAN_without_spin": {"density_g_cm3": 14.75, "one_cell's_rough_bulk_modulus_GPa": 280, "states_at_the_Fermi_level_per_eV_and_atom": 0.85, "mean_Bader_charges_e": {"Ni": -0.38, "W": 0.46}}}, "over_the_voids": {"solution_energy_eV": {"count": 6, "r²SCAN's_range": [-0.64, 1.43], "r²SCAN's_standard_error": 0.32, "methods'_agreement_beyond_0.05_eV": {"on_each_member's_sign": {"agree": 5, "disagree": 0, "too_close_to_tell": 1}, "on_each_pair's_order": {"agree": 14, "disagree": 0, "too_close_to_tell": 1}}}, "barrier_eV": {"count": 6, "r²SCAN's_range": [0.94, 3.39], "r²SCAN's_standard_error": 0.37, "methods'_agreement_beyond_0.05_eV": {"on_each_member's_sign": {"agree": 6, "disagree": 0}, "on_each_pair's_order": {"agree": 15, "disagree": 0}}}, "top_over_the_element_eV": {"count": 6, "r²SCAN's_range": [1.76, 3.47], "r²SCAN's_standard_error": 0.27, "methods'_agreement_beyond_0.05_eV": {"on_each_member's_sign": {"agree": 6, "disagree": 0}, "on_each_pair's_order": {"agree": 13, "disagree": 0, "too_close_to_tell": 2}}}}, "voids": [{"cell": 1, "took_the_site_of_a_host_atom": "Ni", "solution_energy_eV": {"r²SCAN": -0.64, "PBEsol": -0.65, "RPBE": -0.45}, "barrier_eV": {"r²SCAN": 2.53, "PBEsol": 2.49, "RPBE": 2.26}, "top_over_the_element_eV": {"r²SCAN": 1.88, "PBEsol": 1.83, "RPBE": 1.81}, "end_over_start_eV": {"r²SCAN": 1.06, "PBEsol": 1.07, "RPBE": 0.86}, "log10_of_the_hop's_rate_per_s": {"100 °C": {"r²SCAN": -21.2, "PBEsol": -20.7, "RPBE": -17.6, "spread": 3.6}, "400 °C": {"r²SCAN": -5.8, "PBEsol": -5.5, "RPBE": -3.8, "spread": 2.0}}, "in_r²SCAN": {"start's_distance_from_the_void_Å": 1.8, "at_the_start": {"neighbours": {"Ni": {"count": 7, "shortest_Å": 2.62, "mean_Å": 2.77}, "W": {"count": 7, "shortest_Å": 2.55, "mean_Å": 2.88}}, "charge_e": -0.27, "volume_Å³": 16.9, "moment_μB": 0.0}, "host_atoms_displaced_over_1_Å_at_the_start": {"Ni": 3}, "rise_in_the_cell's_pressure_on_insertion_GPa": 2.51, "estimated_change_at_a_relaxed_volume_eV": {"solution_energy": -0.09, "barrier": -0.1}, "at_the_top": {"neighbours": {"Ni": {"count": 5, "shortest_Å": 2.43, "mean_Å": 2.5}, "W": {"count": 6, "shortest_Å": 2.61, "mean_Å": 2.85}}, "charge_e": -0.18, "volume_Å³": 16.4, "moment_μB": 0.0}, "moving_most_across_the_top": "the guest", "at_the_end": {"neighbours": {"Ni": {"count": 6, "shortest_Å": 2.49, "mean_Å": 2.52}, "W": {"count": 6, "shortest_Å": 2.56, "mean_Å": 2.75}}, "charge_e": -0.31, "volume_Å³": 15.7, "moment_μB": 0.0}, "jump_Å": 2.67, "neighbours_left_behind": 7, "other_atoms_that_moved_over_1_Å": ["W 2.9", "Ni 2.8", "W 2.8", "Ni 2.7"], "band": [[0.0, 0.0], [0.4, 1.16], [0.8, 1.16], [1.1, 1.3], [1.6, 1.97], [1.7, 1.75], [1.8, 2.23], [2.0, 2.54], [2.4, 1.79], [2.6, 1.39], [2.7, 1.14]], "other_bands'_tops_eV": ["4.13", "5.45 (unfinished)", "5.64 (unfinished)", "5.88 (unfinished)"], "moved_with_spin": false, "rise_in_the_cell's_pressure_from_start_to_top_GPa": 1.07}}, {"cell": 1, "took_the_site_of_a_host_atom": "Ni", "doubts": ["Some of these results are doubtful; see the notes after them."], "solution_energy_eV": {"r²SCAN": 0.38, "PBEsol": 0.33, "RPBE": 0.38}, "barrier_eV": {"r²SCAN": 3.08, "PBEsol": 3.17, "RPBE": 2.85}, "top_over_the_element_eV": {"r²SCAN": 3.47, "PBEsol": 3.5, "RPBE": 3.23}, "end_over_start_eV": {"r²SCAN": 3.01, "PBEsol": 3.11, "RPBE": 2.8}, "log10_of_the_hop's_rate_per_s": {"100 °C": {"r²SCAN": -28.8, "PBEsol": -30.0, "RPBE": -25.6, "spread": 4.4}, "400 °C": {"r²SCAN": -9.9, "PBEsol": -10.6, "RPBE": -8.2, "spread": 2.4}}, "in_r²SCAN": {"start's_distance_from_the_void_Å": 1.8, "at_the_start": {"neighbours": {"Ni": {"count": 5, "shortest_Å": 2.59, "mean_Å": 2.72}, "W": {"count": 8, "shortest_Å": 2.48, "mean_Å": 2.86}}, "charge_e": -0.37, "volume_Å³": 16.7, "moment_μB": 0.0, "atoms_near": "W 0.22 -2.10 1.31; W 0.95 2.32 0.48; W -2.55 0.05 -0.40; Ni -1.42 1.71 1.33; W 1.82 0.77 -1.75; Ni -1.30 -1.87 -1.44; Ni 2.37 -1.37 0.12; Ni -1.14 2.09 -1.36; Ni -0.71 0.26 -2.74; W 0.36 0.72 2.84; W 1.11 -2.13 -1.79; W -1.95 -0.53 2.40; W 3.40 1.00 0.33"}, "host_atoms_displaced_over_1_Å_at_the_start": {"Ni": 5, "W": 2}, "rise_in_the_cell's_pressure_on_insertion_GPa": 2.92, "estimated_change_at_a_relaxed_volume_eV": {"solution_energy": -0.13, "barrier": -0.15}, "at_the_top": {"neighbours": {"Ni": {"count": 7, "shortest_Å": 2.31, "mean_Å": 2.59}, "W": {"count": 6, "shortest_Å": 2.41, "mean_Å": 2.86}}, "charge_e": -0.26, "volume_Å³": 16.0, "moment_μB": 0.0, "cell's_moment_μB": 1.3}, "moving_most_across_the_top": "W, 4.0 Å from the guest", "at_the_end": {"neighbours": {"Ni": {"count": 7, "shortest_Å": 2.37, "mean_Å": 2.6}, "W": {"count": 6, "shortest_Å": 2.46, "mean_Å": 2.86}}, "charge_e": -0.18, "volume_Å³": 16.2, "moment_μB": 0.0}, "jump_Å": 2.56, "neighbours_left_behind": 6, "other_atoms_that_moved_over_1_Å": ["Ni 1.7", "W 1.4", "W 1.2"], "band": [[0.0, 0.0], [0.1, 0.15], [0.4, 0.67], [0.8, 1.45], [1.1, 1.8], [1.5, 2.24], [2.1, 2.93], [2.4, 3.02], [2.5, 3.15], [2.6, 3.11], [2.6, 3.08]], "other_bands'_tops_eV": ["3.42", "3.77", "3.55 (unfinished)", "3.81 (unfinished)", "3.83 (unfinished)", "4.22 (unfinished)"], "moved_with_spin": false, "rise_in_the_cell's_pressure_from_start_to_top_GPa": 1.44}, "notes_on_the_results": {"doubts": ["The motion across the top is chiefly that of other atoms, so the barrier of the hopping atom's own step may differ."]}}, {"cell": 2, "took_the_site_of_a_host_atom": "Ni", "solution_energy_eV": {"r²SCAN": -0.63, "PBEsol": -0.64, "RPBE": -0.55}, "barrier_eV": {"r²SCAN": 3.39, "PBEsol": 3.56, "RPBE": 3.2}, "top_over_the_element_eV": {"r²SCAN": 2.76, "PBEsol": 2.92, "RPBE": 2.65}, "end_over_start_eV": {"r²SCAN": 3.06, "PBEsol": 3.22, "RPBE": 2.88}, "log10_of_the_hop's_rate_per_s": {"100 °C": {"r²SCAN": -33.0, "PBEsol": -35.1, "RPBE": -30.3, "spread": 4.8}, "400 °C": {"r²SCAN": -12.3, "PBEsol": -13.5, "RPBE": -10.8, "spread": 2.7}}, "in_r²SCAN": {"start's_distance_from_the_void_Å": 1.3, "at_the_start": {"neighbours": {"Ni": {"count": 6, "shortest_Å": 2.48, "mean_Å": 2.69}, "W": {"count": 8, "shortest_Å": 2.56, "mean_Å": 2.85}}, "charge_e": -0.28, "volume_Å³": 16.1, "moment_μB": 0.0, "atoms_near": "Ni -1.78 0.12 1.72; W 2.32 -1.06 0.25; W 1.33 0.59 -2.14; Ni -1.79 -1.88 -0.03; W 0.43 1.53 2.11; Ni -2.56 0.31 -0.60; Ni -0.96 1.86 -1.65; W -1.15 -0.55 -2.43; Ni 0.40 -2.61 0.80; Ni 2.63 1.41 0.33; W 0.41 -2.48 -1.65; W 0.72 -1.08 2.76; W -1.70 2.51 0.61; W 0.93 3.01 -0.23"}, "host_atoms_displaced_over_1_Å_at_the_start": {"Ni": 1}, "rise_in_the_cell's_pressure_on_insertion_GPa": 2.48, "estimated_change_at_a_relaxed_volume_eV": {"solution_energy": -0.09, "barrier": -0.18}, "at_the_top": {"neighbours": {"Ni": {"count": 4, "shortest_Å": 2.4, "mean_Å": 2.64}, "W": {"count": 8, "shortest_Å": 2.45, "mean_Å": 2.82}}, "charge_e": -0.41, "volume_Å³": 16.5, "moment_μB": 0.0}, "moving_most_across_the_top": "W, 2.5 Å from the guest", "at_the_end": {"neighbours": {"Ni": {"count": 5, "shortest_Å": 2.42, "mean_Å": 2.58}, "W": {"count": 6, "shortest_Å": 2.46, "mean_Å": 2.64}}, "charge_e": -0.42, "volume_Å³": 15.7, "moment_μB": 0.0}, "jump_Å": 2.51, "neighbours_left_behind": 8, "other_atoms_that_moved_over_1_Å": ["W 2.2", "W 1.6", "Ni 1.5"], "band": [[0.0, 0.0], [0.1, 0.31], [0.6, 1.78], [1.5, 2.68], [2.0, 3.42], [2.3, 3.23], [2.5, 3.06]], "other_bands'_tops_eV": ["3.62", "3.68", "3.81 (unfinished)", "4.56 (unfinished)", "5.10 (unfinished)"], "moved_with_spin": false, "rise_in_the_cell's_pressure_from_start_to_top_GPa": 1.79}}, {"cell": 2, "took_the_site_of_a_host_atom": "Ni", "solution_energy_eV": {"PBEsol": 0.61, "RPBE": 0.59}, "barrier_eV": {"PBEsol": 2.3, "RPBE": 2.16}, "top_over_the_element_eV": {"RPBE": 2.75}, "end_over_start_eV": {"PBEsol": 0.11, "RPBE": 0.18}, "log10_of_the_hop's_rate_per_s": {"100 °C": {"r²SCAN": -18.7, "PBEsol": -18.2, "RPBE": -16.2, "spread": 2.5}, "400 °C": {"r²SCAN": -4.4, "PBEsol": -4.1, "RPBE": -3.0, "spread": 1.4}}, "in_r²SCAN": {"start's_distance_from_the_void_Å": 2.0, "at_the_start": {"neighbours": {"Ni": {"count": 4, "shortest_Å": 2.53, "mean_Å": 2.69}, "W": {"count": 9, "shortest_Å": 2.52, "mean_Å": 2.88}}, "charge_e": -0.47, "volume_Å³": 16.9, "moment_μB": 0.0}, "host_atoms_displaced_over_1_Å_at_the_start": {"Ni": 2, "W": 1}, "rise_in_the_cell's_pressure_on_insertion_GPa": 3.1, "estimated_change_at_a_relaxed_volume_eV": {"solution_energy": -0.14, "barrier": -0.07}, "at_the_top": {"neighbours": {"Ni": {"count": 6, "shortest_Å": 2.47, "mean_Å": 2.73}, "W": {"count": 6, "shortest_Å": 2.56, "mean_Å": 2.7}}, "charge_e": -0.32, "volume_Å³": 16.6, "moment_μB": 0.0, "atoms_near": "Ni -0.63 0.63 2.31; Ni -1.04 -2.14 -0.72; Ni 1.44 0.85 -1.84; W -1.13 2.22 0.56; W 1.73 -1.61 -1.06; W 2.50 0.71 0.55; W -2.68 -0.12 -0.38; W -0.95 -0.12 -2.54; Ni 0.57 -2.47 1.00; W -1.80 -1.58 1.76; Ni 1.06 2.20 1.92; Ni 1.23 2.82 -0.49; Ni -0.36 2.57 -2.49"}, "moving_most_across_the_top": "the guest", "at_the_end": {"neighbours": {"Ni": {"count": 7, "shortest_Å": 2.5, "mean_Å": 2.73}, "W": {"count": 8, "shortest_Å": 2.55, "mean_Å": 2.97}}, "charge_e": -0.26, "volume_Å³": 16.7, "moment_μB": 0.0}, "jump_Å": 2.49, "neighbours_left_behind": 6, "other_atoms_that_moved_over_1_Å": ["Ni 2.5", "W 2.5"], "band": [[0.0, 0.0], [0.1, 0.22], [0.3, 0.73], [0.7, 1.33], [1.2, 2.07], [1.6, 2.26], [2.0, 2.0], [2.1, 1.26], [2.3, 0.74], [2.5, 0.31], [2.5, 0.18]], "other_bands'_tops_eV": ["2.65 (unfinished)", "2.65 (unfinished)", "2.85 (unfinished)", "3.53 (unfinished)"], "moved_with_spin": false, "rise_in_the_cell's_pressure_from_start_to_top_GPa": 0.71}}, {"cell": 3, "took_the_site_of_a_host_atom": "Ni", "solution_energy_eV": {"r²SCAN": 1.43, "PBEsol": 1.47, "RPBE": 1.48}, "barrier_eV": {"r²SCAN": 0.94, "PBEsol": 0.96, "RPBE": 0.76}, "top_over_the_element_eV": {"r²SCAN": 2.37, "PBEsol": 2.43, "RPBE": 2.24}, "end_over_start_eV": {"r²SCAN": 0.67, "PBEsol": 0.69, "RPBE": 0.44}, "log10_of_the_hop's_rate_per_s": {"100 °C": {"r²SCAN": 0.1, "PBEsol": -0.1, "RPBE": 2.6, "spread": 2.7}, "400 °C": {"r²SCAN": 6.1, "PBEsol": 6.0, "RPBE": 7.5, "spread": 1.5}}, "host_settled_by_eV": {"r²SCAN": 0.02}, "in_r²SCAN": {"start's_distance_from_the_void_Å": 1.9, "at_the_start": {"neighbours": {"Ni": {"count": 6, "shortest_Å": 2.45, "mean_Å": 2.72}, "W": {"count": 7, "shortest_Å": 2.62, "mean_Å": 2.76}}, "charge_e": -0.33, "volume_Å³": 16.3, "moment_μB": 0.0, "atoms_near": "Ni 2.29 -0.79 0.37; Ni -1.18 -0.64 2.22; Ni 1.28 0.07 2.27; W -1.79 -1.92 0.05; W -0.53 1.78 1.86; W -1.93 0.89 -1.61; W 0.09 2.57 -0.77; W 0.75 -2.47 -0.81; Ni 0.63 0.14 -2.64; Ni 2.02 1.85 1.05; W 2.53 1.00 -1.17; Ni -1.06 -1.44 -2.44; W 0.36 -2.41 1.80; Ni -2.59 2.00 0.53; Ni 2.68 -1.33 -1.93"}, "host_atoms_displaced_over_1_Å_at_the_start": {"Ni": 2}, "rise_in_the_cell's_pressure_on_insertion_GPa": 3.28, "estimated_change_at_a_relaxed_volume_eV": {"solution_energy": -0.18, "barrier": -0.06}, "at_the_top": {"neighbours": {"Ni": {"count": 6, "shortest_Å": 2.31, "mean_Å": 2.59}, "W": {"count": 7, "shortest_Å": 2.42, "mean_Å": 2.92}}, "charge_e": -0.24, "volume_Å³": 15.7, "moment_μB": 0.0, "atoms_near": "Ni 2.21 0.30 -0.60; Ni 0.46 -0.58 2.24; W -0.74 -2.15 -0.81; Ni -2.41 0.05 -0.74; Ni -1.30 2.20 -0.05; W 0.86 1.98 1.38; W -0.71 1.14 -2.23; Ni -1.43 0.81 2.04; W 1.51 -2.37 1.02; Ni 2.67 0.25 1.65; W 1.83 -2.05 -1.53; W 1.34 2.72 -1.18; Ni 0.04 -1.23 -3.15; W -2.95 -1.03 1.47; Ni -1.05 -2.59 2.12; Ni 1.81 0.35 -3.03"}, "moving_most_across_the_top": "the guest", "at_the_end": {"neighbours": {"Ni": {"count": 6, "shortest_Å": 2.33, "mean_Å": 2.53}, "W": {"count": 6, "shortest_Å": 2.45, "mean_Å": 2.8}}, "charge_e": -0.25, "volume_Å³": 15.5, "moment_μB": 0.0}, "jump_Å": 2.18, "neighbours_left_behind": 7, "other_atoms_that_moved_over_1_Å": ["Ni 2.2", "Ni 1.7", "Ni 1.4"], "band": [[0.0, 0.0], [0.2, 0.28], [0.6, 0.6], [1.0, 0.88], [1.3, 0.97], [1.8, 0.83], [2.2, 0.71]], "other_bands'_tops_eV": ["1.12", "1.24 (unfinished)", "1.69 (unfinished)", "2.62 (unfinished)"], "moved_with_spin": false, "rise_in_the_cell's_pressure_from_start_to_top_GPa": 0.56}}, {"cell": 3, "took_the_site_of_a_host_atom": "Ni", "solution_energy_eV": {"r²SCAN": 0.05, "PBEsol": 0.18, "RPBE": 0.24}, "barrier_eV": {"r²SCAN": 1.71, "PBEsol": 1.69, "RPBE": 1.36}, "top_over_the_element_eV": {"r²SCAN": 1.76, "PBEsol": 1.87, "RPBE": 1.6}, "end_over_start_eV": {"r²SCAN": 1.34, "PBEsol": 1.35, "RPBE": 1.1}, "log10_of_the_hop's_rate_per_s": {"100 °C": {"r²SCAN": -10.2, "PBEsol": -10.0, "RPBE": -5.5, "spread": 4.7}, "400 °C": {"r²SCAN": 0.4, "PBEsol": 0.5, "RPBE": 3.0, "spread": 2.6}}, "in_r²SCAN": {"start's_distance_from_the_void_Å": 1.6, "at_the_start": {"neighbours": {"Ni": {"count": 9, "shortest_Å": 2.5, "mean_Å": 2.71}, "W": {"count": 6, "shortest_Å": 2.69, "mean_Å": 2.87}}, "charge_e": -0.14, "volume_Å³": 16.0, "moment_μB": 0.0, "atoms_near": "Ni -1.79 1.60 -0.71; Ni 0.07 -1.78 -1.90; Ni 0.10 0.59 2.54; Ni 0.53 1.94 -1.71; Ni 2.17 0.50 1.44; W 0.46 2.55 0.69; W -2.26 -1.35 -0.68; Ni -1.11 0.14 -2.49; W 0.96 -1.65 2.02; W 2.35 -1.39 -0.63; Ni -0.03 -2.80 0.24; Ni -1.89 1.44 1.66; Ni 1.42 0.10 -2.54; W -1.88 -1.14 1.99; W 2.93 1.19 -0.78"}, "host_atoms_displaced_over_1_Å_at_the_start": {"Ni": 2}, "rise_in_the_cell's_pressure_on_insertion_GPa": 3.01, "estimated_change_at_a_relaxed_volume_eV": {"solution_energy": -0.13, "barrier": -0.08}, "at_the_top": {"neighbours": {"Ni": {"count": 7, "shortest_Å": 2.28, "mean_Å": 2.66}, "W": {"count": 4, "shortest_Å": 2.44, "mean_Å": 2.55}}, "charge_e": -0.29, "volume_Å³": 15.9, "moment_μB": 0.0}, "moving_most_across_the_top": "Ni, 2.3 Å from the guest", "at_the_end": {"neighbours": {"Ni": {"count": 7, "shortest_Å": 2.53, "mean_Å": 2.72}, "W": {"count": 6, "shortest_Å": 2.44, "mean_Å": 2.78}}, "charge_e": -0.29, "volume_Å³": 16.3, "moment_μB": 0.0}, "jump_Å": 2.25, "neighbours_left_behind": 7, "other_atoms_that_moved_over_1_Å": ["Ni 2.5", "Ni 2.0", "W 1.7", "Ni 1.3"], "band": [[0.0, 0.0], [0.5, 0.63], [0.9, 1.34], [1.4, 1.85], [1.7, 1.72], [1.9, 1.68], [2.2, 1.45]], "other_bands'_tops_eV": ["1.85", "1.85", "2.60 (unfinished)", "4.22 (unfinished)"], "moved_with_spin": false, "rise_in_the_cell's_pressure_from_start_to_top_GPa": 0.85}}], "run_times": ["a search for paths on the learned potential PET-MAD-S 1.6 (101 atoms): 3,381 s on 16 vCPUs (AMD EPYC).", "r²SCAN relaxations and elastic bands in our DFT code, for a guest in a void, 15 runs (101 atoms): 31 to 157 s each on one H100.", "searches for saddles and their ends with a learned potential, and not DFT, 7 runs (101 atoms): 36 to 107 s each on one shared H100.", "searches for lower electronic states, and single points in r²SCAN, PBEsol and RPBE, in our DFT code, 8 runs (100 to 101 atoms): 49 to 151 s each on one H100.", "a search for paths on the learned potential PET-MAD-S 1.6 (101 atoms): 2,460 s on 4 vCPUs (AMD EPYC).", "r²SCAN relaxation of an element's crystal in our DFT code (2 atoms): 13 s on 8 vCPUs (AMD EPYC).", "PBEsol relaxation of an element's crystal in our DFT code (2 atoms): 9 s on 8 vCPUs (AMD EPYC).", "RPBE relaxation of an element's crystal in our DFT code (2 atoms): 10 s on 8 vCPUs (AMD EPYC).", "searches for lower electronic states, and single points in r²SCAN, PBEsol and RPBE, in our DFT code, 2 runs (100 atoms): 46 to 49 s each on one H200."]}